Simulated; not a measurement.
{"series": "Ions by the loss of Cl from GaFₙCl, in the gas", "what_changes": "the number of F ligands, n", "about": "These values are gathered from the members' own records, and the series may have further members that aren't given here. A pair of members is compared in the methods that have both. The methods disagree on it if two put it in opposite orders, each by more than any stated margin, and it's otherwise too close to tell if one is within that margin. Signs are counted likewise. A percentage is null where the mean size is within the margin. Agreement between methods doesn't show that they're right.", "quantities": [{"quantity": "the threshold at 0 K of dissociative attachment, with the electron on what is lost, in eV", "methods_and_checks": ["A threshold is the least energy that an electron has to bring for the parts at rest, with no barrier or resonance calculated, and a negative one means that the step gives out energy. Single points in PySCF, in a triple-zeta basis with diffuse functions (quadruple zeta for CCSD(T)), on ωB97X-D3(BJ) structures, with a shared spin–orbit shift and, unless the value is vertical, zero-point energy. A member may never have been made. Each ion has the lowest form that any start reached. Other isomers weren't searched for, and may lie lower. Thresholds of attachment aren't checked against measurements."], "members": [{"member": "e⁻ + GaCl → Ga + Cl⁻", "ωB97M-V": 1.17, "PBE0-D3(BJ)": 1.21, "r²SCAN-D4": 1.23, "B2GP-PLYP-D3(BJ)": 1.23, "CCSD(T)": 1.19}, {"member": "e⁻ + GaFCl → GaF + Cl⁻", "ωB97M-V": -1.79, "PBE0-D3(BJ)": -1.57, "r²SCAN-D4": -1.49, "B2GP-PLYP-D3(BJ)": -1.66, "CCSD(T)": -1.73}, {"member": "e⁻ + GaF2Cl → GaF2 + Cl⁻", "ωB97M-V": 0.51, "PBE0-D3(BJ)": 0.53, "r²SCAN-D4": 0.49, "B2GP-PLYP-D3(BJ)": 0.58, "CCSD(T)": 0.65}], "agreement": {"margin": 0.05, "all methods": {"on_each_member's_sign": {"agree": 3, "disagree": 0}, "on_each_pair's_order": {"agree": 3, "disagree": 0}}, "PBE0-D3(BJ) against ωB97M-V": {"on_each_member's_sign": {"agree": 3, "disagree": 0}, "on_each_pair's_order": {"agree": 3, "disagree": 0}, "mean_difference": 0.0933, "mean_absolute_difference_as_percent_of_the_mean_size": 8.1, "mean_absolute_difference_in_changes_between_members_as_percent_of_their_mean_size": 6.8}, "r²SCAN-D4 against ωB97M-V": {"on_each_member's_sign": {"agree": 3, "disagree": 0}, "on_each_pair's_order": {"agree": 3, "disagree": 0}, "mean_difference": 0.113, "mean_absolute_difference_as_percent_of_the_mean_size": 11.0, "mean_absolute_difference_in_changes_between_members_as_percent_of_their_mean_size": 10.8}, "B2GP-PLYP-D3(BJ) against ωB97M-V": {"on_each_member's_sign": {"agree": 3, "disagree": 0}, "on_each_pair's_order": {"agree": 3, "disagree": 0}, "mean_difference": 0.0867, "mean_absolute_difference_as_percent_of_the_mean_size": 7.5, "mean_absolute_difference_in_changes_between_members_as_percent_of_their_mean_size": 2.4}, "CCSD(T) against ωB97M-V": {"on_each_member's_sign": {"agree": 3, "disagree": 0}, "on_each_pair's_order": {"agree": 3, "disagree": 0}, "mean_difference": 0.0733, "mean_absolute_difference_as_percent_of_the_mean_size": 6.3, "mean_absolute_difference_in_changes_between_members_as_percent_of_their_mean_size": 4.1}}}, {"quantity": "the threshold at 0 K of dissociative ionisation, in eV", "methods_and_checks": ["A threshold is the least energy that an electron has to bring for the parts at rest, with no barrier or resonance calculated, and a negative one means that the step gives out energy. Single points in PySCF, in a triple-zeta basis with diffuse functions (quadruple zeta for CCSD(T)), on ωB97X-D3(BJ) structures, with a shared spin–orbit shift and, unless the value is vertical, zero-point energy. A member may never have been made. Each ion has the lowest form that any start reached. Other isomers weren't searched for, and may lie lower. The check that follows covers only the members that are marked as within it. On 16 measured thresholds of dissociative ionisation (of halomethanes, three hydrides and three carbonyls), ωB97M-V is off by a mean of 0.25 eV (2.1%), which passes the limit of 3% that was set beforehand, as do its trends."], "members": [{"member": "e⁻ + GaCl → Ga⁺ + Cl + 2 e⁻", "ωB97M-V": 10.67, "PBE0-D3(BJ)": 10.77, "r²SCAN-D4": 10.96, "B2GP-PLYP-D3(BJ)": 10.69, "CCSD(T)": 10.69}, {"member": "e⁻ + GaFCl → GaF⁺ + Cl + 2 e⁻", "ωB97M-V": 12.42, "PBE0-D3(BJ)": 12.43, "r²SCAN-D4": 12.56, "B2GP-PLYP-D3(BJ)": 12.36, "CCSD(T)": 12.41}, {"member": "e⁻ + GaF2Cl → GaF2⁺ + Cl + 2 e⁻", "ωB97M-V": 13.35, "PBE0-D3(BJ)": 13.35, "r²SCAN-D4": 13.45, "B2GP-PLYP-D3(BJ)": 13.32, "CCSD(T)": 13.4}], "agreement": {"margin": 0.05, "all methods": {"on_each_member's_sign": {"agree": 3, "disagree": 0}, "on_each_pair's_order": {"agree": 3, "disagree": 0}}, "PBE0-D3(BJ) against ωB97M-V": {"on_each_member's_sign": {"agree": 3, "disagree": 0}, "on_each_pair's_order": {"agree": 3, "disagree": 0}, "mean_difference": 0.0367, "mean_absolute_difference_as_percent_of_the_mean_size": 0.3, "mean_absolute_difference_in_changes_between_members_as_percent_of_their_mean_size": 3.7}, "r²SCAN-D4 against ωB97M-V": {"on_each_member's_sign": {"agree": 3, "disagree": 0}, "on_each_pair's_order": {"agree": 3, "disagree": 0}, "mean_difference": 0.177, "mean_absolute_difference_as_percent_of_the_mean_size": 1.5, "mean_absolute_difference_in_changes_between_members_as_percent_of_their_mean_size": 7.1}, "B2GP-PLYP-D3(BJ) against ωB97M-V": {"on_each_member's_sign": {"agree": 3, "disagree": 0}, "on_each_pair's_order": {"agree": 3, "disagree": 0}, "mean_difference": -0.0233, "mean_absolute_difference_as_percent_of_the_mean_size": 0.3, "mean_absolute_difference_in_changes_between_members_as_percent_of_their_mean_size": 3.0}, "CCSD(T) against ωB97M-V": {"on_each_member's_sign": {"agree": 3, "disagree": 0}, "on_each_pair's_order": {"agree": 3, "disagree": 0}, "mean_difference": 0.02, "mean_absolute_difference_as_percent_of_the_mean_size": 0.2, "mean_absolute_difference_in_changes_between_members_as_percent_of_their_mean_size": 2.2}}}, {"quantity": "the threshold at 0 K of dissociative attachment, with the electron on what remains, in eV", "methods_and_checks": ["A threshold is the least energy that an electron has to bring for the parts at rest, with no barrier or resonance calculated, and a negative one means that the step gives out energy. Single points in PySCF, in a triple-zeta basis with diffuse functions (quadruple zeta for CCSD(T)), on ωB97X-D3(BJ) structures, with a shared spin–orbit shift and, unless the value is vertical, zero-point energy. A member may never have been made. Each ion has the lowest form that any start reached. Other isomers weren't searched for, and may lie lower. Thresholds of attachment aren't checked against measurements."], "members": [{"member": "e⁻ + GaCl → Ga⁻ + Cl", "note": "One determinant may give only part of the spin–orbit lowering of the free Ga⁻, so thresholds that produce it may be too high.", "ωB97M-V": 4.58, "PBE0-D3(BJ)": 4.4, "r²SCAN-D4": 4.38, "B2GP-PLYP-D3(BJ)": 4.57, "CCSD(T)": 4.46}, {"member": "e⁻ + GaF2Cl → GaF2⁻ + Cl", "ωB97M-V": 1.16, "PBE0-D3(BJ)": 1.26, "r²SCAN-D4": 1.3, "B2GP-PLYP-D3(BJ)": 1.25, "CCSD(T)": 1.27}], "agreement": {"margin": 0.05, "all methods": {"on_each_member's_sign": {"agree": 2, "disagree": 0}, "on_each_pair's_order": {"agree": 1, "disagree": 0}}, "PBE0-D3(BJ) against ωB97M-V": {"on_each_member's_sign": {"agree": 2, "disagree": 0}, "on_each_pair's_order": {"agree": 1, "disagree": 0}, "mean_difference": -0.04, "mean_absolute_difference_as_percent_of_the_mean_size": 4.9, "mean_absolute_difference_in_changes_between_members_as_percent_of_their_mean_size": 8.2}, "r²SCAN-D4 against ωB97M-V": {"on_each_member's_sign": {"agree": 2, "disagree": 0}, "on_each_pair's_order": {"agree": 1, "disagree": 0}, "mean_difference": -0.03, "mean_absolute_difference_as_percent_of_the_mean_size": 5.9, "mean_absolute_difference_in_changes_between_members_as_percent_of_their_mean_size": 9.9}, "B2GP-PLYP-D3(BJ) against ωB97M-V": {"on_each_member's_sign": {"agree": 2, "disagree": 0}, "on_each_pair's_order": {"agree": 1, "disagree": 0}, "mean_difference": 0.04, "mean_absolute_difference_as_percent_of_the_mean_size": 1.7, "mean_absolute_difference_in_changes_between_members_as_percent_of_their_mean_size": 2.9}, "CCSD(T) against ωB97M-V": {"on_each_member's_sign": {"agree": 2, "disagree": 0}, "on_each_pair's_order": {"agree": 1, "disagree": 0}, "mean_difference": -0.005, "mean_absolute_difference_as_percent_of_the_mean_size": 4.0, "mean_absolute_difference_in_changes_between_members_as_percent_of_their_mean_size": 6.7}}}]}